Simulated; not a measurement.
{"formula": "CrCuAu6", "space_group": "P4/mmm", "property": "electric field gradients and quadrupole couplings", "method": {"name": "r²SCAN", "program": "dft", "known_error": "These runs use the DFT code's usual PAW data, as the ground state did."}, "notes": ["The gradients are for atoms at rest. Vzz is the tensor's principal value of largest size. A coupling is the size of eQVzz/h, for the isotope's tabulated quadrupole moment Q (Stone, IAEA, INDC(NDS)-0833, 2021). A site's number counts its element's sites in the structure's order.", "Spin–orbit coupling is left out, which can move the gradients at and beside Au. In our tests it moved some heavy elements' by next to nothing, and Bi's in Bi₂Se₃ by over half.", "The gradients are those of the magnetic state, whose order, uneven filling of the orbitals or slight distortion can give a site a gradient or an asymmetry that the structure's symmetry forbids. Where it makes a site's atoms differ, the largest is given. An NQR line leaves out the hyperfine field of that order, which would split it.", "The remaining notes are on the crystal's structure and ground state.", "r²SCAN puts the magnetic metals Cr, Fe and Co too low in energy beside many of their compounds, so one that has been made can seem unstable, most of all where that element is among its competing phases.", "r²SCAN can give a metal moments that are too large, or that the real one lacks, and can choose the wrong order."], "caution": "Some of these results are doubtful; see the notes after them.", "values": {"sites": {"Cr": {"Vzz_1e21_V_per_m2": null}, "Cu": {"Vzz_1e21_V_per_m2": 0.18, "asymmetry": 0.0, "isotope": "63Cu", "quadrupole_coupling_size_MHz": 0.948, "highest_NQR_line_MHz": 0.474}, "Au1": {"Vzz_1e21_V_per_m2": -3.32, "asymmetry": 0.0, "Vzz_axis": "along c", "isotope": "197Au", "quadrupole_coupling_size_MHz": 44.0, "highest_NQR_line_MHz": 22.0}, "Au2": {"Vzz_1e21_V_per_m2": -3.32, "asymmetry": 0.0, "Vzz_axis": "along c", "isotope": "197Au", "quadrupole_coupling_size_MHz": 43.9, "highest_NQR_line_MHz": 21.9}, "Au3": {"Vzz_1e21_V_per_m2": -4.02, "asymmetry": 0.04, "Vzz_axis": "at right angles to c", "isotope": "197Au", "quadrupole_coupling_size_MHz": 53.2, "highest_NQR_line_MHz": 26.6}}}, "structure": {"cell": {"a": 4.078, "c": 7.98}, "sites": [["Cr", "1a", 0, 0, 0], ["Cu", "1b", 0, 0, 0.5], ["Au", "1c", 0.5, 0.5, 0], ["Au", "1d", 0.5, 0.5, 0.5], ["Au", "4i", 0, 0.5, 0.2545]], "relaxed_in": "r²SCAN", "starting_structure": "a calculated one from the Alexandria database"}, "ground_state": {"method": "r²SCAN", "program": "dft", "energy_above_hull_meV_per_atom": 29, "magnetic_order": "ferromagnetic"}, "notes_on_the_results": {"notes": ["In 10²¹ V/m², Vzz comes out as −0.08 (asymmetry 0.00) at Cr. That isn't given as a value, since it changes much with the k-points.", "By Löwdin's projections in the DFT code, Au1's d orbitals hold 9.73 electrons, and dxy + dx²−y² − (dxz + dyz)/2 − dz² is 0.00, with z along the axis of Vzz; Au2's d orbitals hold 9.76 electrons, and dxy + dx²−y² − (dxz + dyz)/2 − dz² is +0.01, with z along the axis of Vzz; Au3's d orbitals hold 9.75 electrons, and dxy + dx²−y² − (dxz + dyz)/2 − dz² is +0.01, with z along the axis of Vzz. These counts move charge from anions to cations, so they compare only between sites with like neighbours, and to about 0.03 electron. A positive imbalance makes Vzz more positive, but uneven p orbitals, which aren't counted, often outweigh it.", "The gradient at Au1, Au2 and Au3 is less sure than the known error says. Those of linear gold(I) were 11 to 38% too small, and those of square-planar gold(III) up to 1.9 mm/s off, most of all where the measured one is near zero.", "At Cu, a coarser mesh of k-points may change the gradient by up to a quarter, or by 0.04 × 10²¹ V/m² where it is small."]}, "run_times": {"this_property": ["r²SCAN single point with electric field gradients (8 atoms, 2,800 k-points, spin-polarised): 85 s on 16 vCPUs (Intel Xeon).", "r²SCAN single point with electric field gradients on a coarser k-mesh as a check (8 atoms, 1,440 k-points, spin-polarised): 88 s on 4 vCPUs (Intel Xeon).", "r²SCAN single point (8 atoms, 648 k-points, spin-polarised): 82 s on 4 vCPUs (AMD EPYC).", "Together these used 34 vCPU-minutes."]}}